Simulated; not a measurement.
{"step": "SiH3N(CH3)2* → N(CH3)2* + SiH3*", "covered_by": "Co*, 6 in the cell, or 5.4 a nm²", "face": "CoSi₂(111)", "about": "Part of a network of reactions for the thermal atomic layer deposition of CoSi2 on itself. The slab was cut from the crystal at rev-vdW-DF2's lattice (a = 5.349 Å), and is 10.7 Å thick, with its lowest 50% of atoms held and Si outermost. In rev-vdW-DF2 it had the lowest surface energy of 18 endings of 9 low-index faces that aren't polar, each in its smallest cell, at chemical potentials midway between those of the film's equilibria with its two neighbouring solids. In rev-vdW-DF2's tests of this slab with Cl, CO and an adatom, a finer k-mesh than the energies' moved an energy of adsorption by up to 0.02 eV (1.6%), a wider cell (where the site was the same) by 0.01 eV (1.2%), and more held layers by 0.09 eV (7.5%), where the percentages are of those energies' mean size.", "method": "Plane-wave PAW DFT in our DFT code. rev-vdW-DF2 made the structures and vibrations, from starts that learned potentials proposed, and r²SCAN+rVV10, optB88-vdW and RPBE are single points on those structures. optB88-vdW is close kin to rev-vdW-DF2, so their agreement shows little. RPBE has no dispersion, so it binds large fragments too weakly, to the slab and to each other. A star marks what is adsorbed. Energies are electronic, with no zero-point energy unless they say so. PET-MAD ran with D3 dispersion. The slab is Co36Si72, with its lowest 54 atoms held, in a cell of 1.12 nm² by 27.5 Å, with a dipole correction. Its k-mesh is 2×2 shifted for structures and 3×3 shifted for energies, which are extrapolated from a Gaussian smearing of 0.2 eV. Each energy had a search for lower electronic states. rev-vdW-DF2's also tested for a magnet, and the other methods have spin only where it found one. But r²SCAN+rVV10, which favours magnets, was tried with spin on this layer in any case. In a bond or a structure the slab's atoms are marked (s) and the layer's (l), and z is from the slab's highest atom under the layer alone. Atoms count as bonded within 1.22 times the sum of their covalent radii plus 0.1 Å, and hollows of different stacking aren't told apart. Wavenumbers are with the slab held still, so by the reduced mass the stretch of a bond to one of its atoms is too low, by up to about half where that atom is much the lighter. The layer is held still too, so the stretch of a heavy atom's bond to one of its light atoms can be several times too low. The layer serves as the surface. Its atoms stay near their places in the lowest arrangement found in which all touch the slab, and none of the slab's moves by over about 1.8 Å. Each energy is taken against that layer alone. Whatever the equation names is added to the whole layer. Whether such a layer would form, or last at a process's temperature, isn't tested here. Each reactant and product is at its lowest found, in a cell of its own with the whole layer.", "the_layer_alone_in_rev-vdW-DF2": {"copies_by_their_bonds": {"Co to 3 Co and 4 Si": 6}}, "search": "The learned potential PET-MAD began 18 scans and 40 guesses with the bonds half made, and refined the lowest. DFT tried 1 of its lowest paths, and a lower one may exist. Moves between sites are taken to be faster than the step.", "known_errors": ["Against 15 barriers of small molecules on Ru, Rh, Ir and NiAl, derived from measurements (three are those of functionals that match molecular beams, one of them RPBE), the mean absolute error was 0.41 eV (46% of the mean size) in rev-vdW-DF2, 0.50 (55%) in r²SCAN+rVV10, 0.35 (39%) in optB88-vdW and 0.16 (18%) in RPBE. On average rev-vdW-DF2 put the 7 from the gas 0.56 eV (77%) too low, the 5 splittings on the surface 0.29 eV (31%) too low and the 3 recombinations 0.28 eV (22%) too high. In rev-vdW-DF2, 29 differences between them of over 0.2 eV (0.87 on average) were 58% off, and 86% had the right sign. So rev-vdW-DF2 missed our pass mark (0.2 eV and 25%, with differences under 50% off and 85% right in sign). RPBE met it. Trends between faces are barely tested. No measured case had a halogen, a precursor or a large ligand, or was on Mo or a silicide.", "That check is of clean faces. Among spectators only two values were checked, water's binding among O on Ru and CO's barrier to burning among O on Rh (with 0.44 of a layer, against the measured 0.5), and the mean absolute error was 0.18 eV (20% of the mean size) in rev-vdW-DF2, 0.33 (37%) in r²SCAN+rVV10, 0.18 (21%) in optB88-vdW and 0.27 (30%) in RPBE. These are too few for a pass.", "A lower arrangement may exist. A fragment that is no step's reactant has seldom had such a start.", "Of 161 random states and tops on covered faces, a search twice as long from another seed found one lower by over 0.1 eV for 29 (18%), by 1.12 eV at most, and only a higher one for 25. It found one for 1 of the 2 that had none.", "In 14 random cases with no spin in the narrower cells, VASP's r²SCAN+rVV10 gave the saddles' heights over their two ends within 0.008 eV of this program's on average (1.0% of their mean size), and 0.04 eV at worst."], "outcome": "The top is a saddle that was converged on DFT's forces, with a negative curvature along its mode. DFT relaxations from its two sides gave the structures before and after it. Those could stop at 0.05 eV/Å, so either may be a shelf and no true minimum.", "top_above_the_reactants_eV": {"covered": {"rev-vdW-DF2": 1.4, "r²SCAN+rVV10": 1.51, "optB88-vdW": 1.39, "RPBE": 1.27, "range": "0.24 eV, 17% of their mean size (0.12 eV without RPBE)"}}, "top_above_the_free_molecule_eV": {"covered": {"rev-vdW-DF2": -1.58, "r²SCAN+rVV10": -1.57, "optB88-vdW": -1.46, "RPBE": -0.42, "range": "1.16 eV, 92% of their mean size (0.12 eV without RPBE)", "signs": "agree"}}, "rates": {"about": "By transition-state theory, at kT/h over the highest in free energy of the top and the two sides, with no tunnelling, diffusion or count of equivalent paths. Where two fragments meet, a constant is per site, and is to be multiplied by both coverages. The adsorbate's atoms vibrate harmonically on a rigid slab, with imaginary modes and those under 50 cm⁻¹ raised to that, which understates the entropy of what is loosely bound. They leave out the layer's own vibrations and the entropy of its arrangements. The products apart have no energy here, so no rise to them is counted.", "°C": [200, 300, 400], "forward": {"rev-vdW-DF2_zero_point_change_to_the_top_eV": -0.08, "rev-vdW-DF2_prefactor_over_the_top_at_300_°C_per_s": "3.5e+13", "log10_rate_constant_per_s": {"rev-vdW-DF2": [-0.6, 1.9, 3.7], "r²SCAN+rVV10": [-1.8, 1.0, 2.9], "optB88-vdW": [-0.5, 2.0, 3.8], "RPBE": [0.7, 3.0, 4.6], "range": [2.5, 2.0, 1.7], "range_without_RPBE": [1.3, 1.0, 0.9]}}, "from_the_gas": {"about": "Of an ideal gas that is trapped at every collision, and then either leaves or takes this step, on 15 sites a nm².", "collisions_per_site_and_s_at_10_Pa": [9300.0, 8500.0, 7800.0], "log10_chance_per_collision": {"rev-vdW-DF2": [0.0, 0.0, 0.0], "r²SCAN+rVV10": [0.0, 0.0, 0.0], "optB88-vdW": [0.0, 0.0, 0.0], "RPBE": [-0.3, -0.8, -1.3], "range": [0.3, 0.8, 1.3], "range_without_RPBE": [0.0, 0.0, 0.0]}}}, "in_rev-vdW-DF2": {"apart": {"SiH3N(CH3)2*": "N to 1 Co; Si to 2 Co and 1 Si; H to 1 Co (×2)", "SiH3*": "Si to 4 Co and 3 Si; H to 1 Co (×3)"}, "along_the_path": {"before": {"eV_against_the_top_on_the_structures_mesh": -1.38, "parting_N5–Si10_Å": 1.86, "bonded": "N to 1 Co; Si to 2 Co and 1 Si; H to 1 Co (×2)"}, "top": {"eV_against_the_top_on_the_structures_mesh": 0.0, "parting_N5–Si10_Å": 3.08, "bonded": "N to 1 Co; Si to 2 Co and 1 Si; H to 1 Co (×2)"}, "after": {"eV_against_the_top_on_the_structures_mesh": -0.15, "parting_N5–Si10_Å": 3.94, "bonded": "N to 1 Co; Si to 2 Co and 1 Si; H to 1 Co (×2)"}}, "at_the_top": {"bonds_to_the_slab_Å": {"N5–Co(l)": [1.84], "Si10–Co(l)": [2.24, 2.24], "Si10–Si(s)": [2.45], "H12–Co(l)": [1.58], "H13–Co(l)": [1.58]}, "own_bonds_Å": {"C1–N5": 1.46, "N5–C6": 1.46, "Si10–H11": 1.5, "Si10–H12": 1.73, "Si10–H13": 1.73}, "bader_charge_e": -0.13, "bader_charges_e": {"C1": 0.33, "N5": -0.97, "C6": 0.33, "Si10": 1.61}, "work_function_eV": {"the_layer_alone": 4.79, "with_it": 4.36}, "wavenumbers_cm-1": "185i 57 71 114 152 202 210 251 254 279 313 348 382 398 518 706 923 941 943 1012 1039 1065 1136 1198 1374 1393 1408 1415 1426 1433 1633 1637 2103 2850 2854 2911 2911 3001 3002"}}, "notes": ["SiH3N(CH3)2* is bound differently on the clean face (N to 1 Si), so the two faces' values are of unlike states.", "The clean face's top is no saddle."], "doubts": ["Some of these results are doubtful; see the notes after them."], "notes_on_the_results": {"doubts": ["SiH3N(CH3)2* has a moment in r²SCAN+rVV10 that differs from rev-vdW-DF2's by over 2 μB, so that energy may include the slab's own magnetism.", "In rev-vdW-DF2 2 of 3 starts of SiH3N(CH3)2* didn't stay as they were. The lowest of those became SiH2N(CH3)2* + H*, 0.00 eV below the given state, which may be short-lived.", "On PET-MAD 68 of 112 starts of SiH3N(CH3)2* broke up, so it may split as it lands. Its state is only the lowest that stayed whole.", "SiH3* has a moment in r²SCAN+rVV10 that differs from rev-vdW-DF2's by over 2 μB, so that energy may include the slab's own magnetism.", "The top has a moment in r²SCAN+rVV10 that differs from rev-vdW-DF2's by over 2 μB, so that energy may include the slab's own magnetism.", "The layer alone has a moment in r²SCAN+rVV10 that differs from rev-vdW-DF2's by over 2 μB, so that energy may include the slab's own magnetism.", "The clean face's top moves an atom of the slab by 0.89 Å, so it doesn't simply lie on the face as that was cut."]}, "run_times": ["a search for a fragment's layers with the learned potential PET-MAD (134 atoms): 1,951 s on 16 vCPUs (AMD EPYC).", "anneals by molecular dynamics, and relaxations with a learned potential, and not DFT (114 atoms): 98 s on one shared H100.", "relaxations with a learned potential, and not DFT (114 atoms): 1 s on one shared H100.", "rev-vdW-DF2 relaxation of a slab in our DFT code, 4 runs (114 atoms): 121 to 277 s each on 16 vCPUs (AMD EPYC).", "rev-vdW-DF2 single point on a slab in our DFT code, with a search for lower electronic states, 3 runs (114 to 127 atoms): 68 to 656 s each on 16 vCPUs (AMD EPYC, Intel Xeon).", "a search for a fragment's poses with the learned potential PET-MAD (127 atoms): 2,843 s on 16 vCPUs (Intel Xeon).", "a search for a step's saddles with the learned potential PET-MAD (127 atoms): 5,553 s on 16 vCPUs (Intel Xeon).", "rev-vdW-DF2 search for a saddle and its ends in our DFT code, with the learned potential PET-MAD choosing the steps (127 atoms): 720 s on 16 vCPUs (Intel Xeon).", "r²SCAN+rVV10 single point on a slab in our DFT code, with a search for lower electronic states, 2 runs (114 to 127 atoms): 173 to 278 s each on 16 vCPUs (AMD EPYC).", "optB88-vdW single point on a slab in our DFT code, with a search for lower electronic states, 2 runs (114 to 127 atoms): 66 to 67 s each on 16 vCPUs (AMD EPYC).", "RPBE single point on a slab in our DFT code, with a search for lower electronic states, 2 runs (114 to 127 atoms): 55 to 62 s each on 16 vCPUs (AMD EPYC, Intel Xeon).", "r²SCAN+rVV10 single point on a slab in our DFT code, with a search for lower electronic states, 2 runs (114 to 127 atoms): 469 to 503 s each on 32 vCPUs (AMD EPYC, Intel Xeon).", "rev-vdW-DF2 force constants of an adsorbate by finite differences in our DFT code, 3 runs (127 atoms): 479 to 1,464 s each on 16 vCPUs (AMD EPYC, Intel Xeon)."]}